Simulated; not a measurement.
{"formula": "Sr2NpTiO6", "space_group": "C2/m", "property": "relaxed structure and formation energy", "method": {"name": "r²SCAN", "program": "dft", "known_error": "On compounds of Pa to Cm in our tests, with or without rVV10, it missed over 50 measured formation enthalpies by 0.07 to 0.08 eV per atom and 147 volumes by 2.2% on average."}, "notes": ["The values with spin–orbit coupling rest on a further run, with no atom moved and the spins started along c. All the others leave it out. With Pa to Cm we haven't tested the coupling's effect on the formation energy against measurement, and it can differ much between functionals and between programs.", "The hull is built from a list of measured and predicted phases of these elements, in the same method. Most of those were relaxed by a learned potential and then loosely by DFT, which in a few left the potential's cell as it was.", "In our tests the cohesive energies of 22 transition metals missed by 0.4 eV per atom on average, and a compound carries its elements' errors in proportion.", "In our tests the cohesive energies of Th to Cm missed by up to 1 eV per atom.", "A label such as O1 counts that element's sites, in the structure's order.", "Our list of phases has no other structure of this formula, so none was compared.", "A partly filled 5f shell has several states in r²SCAN, and a calculation can end in one that is up to 0.1 eV per atom above the lowest, with another gap and another ranking of the magnetic orders. An order of the 5f electrons can distort a crystal far more here than it really does: in our tests it strained a cubic one by 3.5%.", "The moments on neptunium are the spins alone, without the orbital moment, which opposes the spin and is usually as large or larger. The real moments on neptunium, and their order, may be quite different, or they may vanish.", "Neptunium has no stable isotope, so this crystal is radioactive.", "Its gap is called direct or indirect in the zone of the magnetic cell, which is twice as large as the crystal's primitive cell and folds its bands. r²SCAN puts the filled 5f levels of neptunium too high and the empty ones too low, so the real gap may be much wider than r²SCAN's, as it was by 1.5 to 2 eV in our tests of three dioxides.", "With spin–orbit coupling a gap in r²SCAN is usually too narrow, so it needn't be nearer the real one than the gap without.", "r²SCAN can choose the wrong magnetic order, or give one to a crystal that really has none."], "values": {"formation_energy_eV_per_atom": -3.395, "energy_above_hull_meV_per_atom": 53, "cohesive_energy_eV_per_atom": 6.36, "band_gap_eV": 1.36, "gap_is_direct": true, "least_direct_gap_eV": 1.36, "density_g_per_cm3": 6.65, "volume_Å3_per_atom": 13.88, "magnetic_order": "antiferromagnetic", "kind_of_order_is_decided_in_this_method": true, "net_moment_μB_per_formula_unit": 0.0, "formation_energy_with_spin_orbit_eV_per_atom": -3.399, "band_gap_with_spin_orbit_eV": 1.2, "dimensions_of_bonding": 3, "is_polar": false, "nearest_neighbours_Å": {"Ti–O": 1.98, "Np–O": 2.21, "Sr–O": 2.52}, "neighbours": {"Sr": "12 O (5 at 2.52 to 2.63 and 7 at 2.95 to 3.35 Å) [distorted SrO₁₂ cuboctahedron]", "Np": "6 O (4 at 2.21 and 2 at 2.22 Å) [NpO₆ octahedron, angles 87 to 93°]", "Ti": "6 O (4 at 1.98 and 2 at 1.99 Å) [TiO₆ octahedron]", "O1": "1 Ti at 1.99 Å, 1 Np at 2.22 Å and 3 Sr (1 at 2.52 and 2 at 2.95 Å)", "O2": "1 Ti at 1.98 Å, 1 Np at 2.21 Å and 4 Sr (2 at 2.60 to 2.63 and 2 at 3.16 to 3.26 Å)"}, "shortest_distances_of_other_pairs_Å": {"Sr–Ti": 3.5, "Sr–Np": 3.53}, "lowest_mixture_of_other_formulas": [{"formula": "Sr2TiO4", "space_group": "I4/mmm", "share_of_atoms": 0.7, "formation_energy_eV_per_atom": -3.346, "structure_is_from": "the Materials Project"}, {"formula": "NpO2", "space_group": "Fm-3m", "share_of_atoms": 0.3, "formation_energy_eV_per_atom": -3.689, "structure_is_from": "the Materials Project"}], "energy_above_that_mixture_meV_per_atom": 53}, "structure": {"cell": {"a": 9.98, "b": 5.8, "c": 5.855, "beta": 125.01}, "sites": [["Sr", "4i", 0.2472, 0, 0.7357], ["Np", "2a", 0, 0, 0], ["Ti", "2d", 0, 0.5, 0.5], ["O", "4i", 0.2654, 0, 0.1825], ["O", "8j", 0.0462, 0.2619, 0.3126]], "relaxed_in": "r²SCAN", "before_relaxation": {"source": "a calculated one from the Open Quantum Materials Database", "space_group": "P-1", "cell": {"a": 5.782, "b": 5.807, "c": 5.842, "alpha": 60.31, "beta": 60.59, "gamma": 60.22}, "sites": [["Sr", "2i", 0.2419, 0.2485, 0.2642], ["Np", "1a", 0, 0, 0], ["Ti", "1h", 0.5, 0.5, 0.5], ["O", "2i", 0.2065, 0.322, 0.6908], ["O", "2i", 0.2304, 0.7928, 0.6791], ["O", "2i", 0.3547, 0.7357, 0.1802]]}}, "notes_on_the_results": {"notes": ["DFT reaches this structure both by itself and after a learned potential has taken the relaxation's first steps. No distortion of lower symmetry was looked for, except any that an order of spins or orbitals brings, so the crystal may be unstable against one.", "The crystal's relaxation began in space group P-1 with 10 atoms in the primitive cell, and ended within 0.03 Å of the higher symmetry of space group C2/m.", "Through its 12 O, Sr shares faces with 6 Sr, 4 Np and 4 Ti, and corners with 12 Sr. Through its 6 O, Np shares faces with 8 Sr, and corners with 6 Ti. Through its 6 O, Ti shares faces with 8 Sr, and corners with 6 Np.", "The formation energy is relative to fcc Sr (ferromagnetic in r²SCAN, unlike the real metal; the moments lower that metal by about 8 meV per Sr atom), α-Np, ω-Ti (lower in r²SCAN than its usual form) and O₂ molecules.", "A run with spin–orbit coupling can settle in several states, so it was started both afresh and from the saved density of a run without the coupling. The start from the density gives the values with the coupling, since it ended 124 meV per Np atom below the fresh start, which had a gap of 1.01 eV. These starts can't rule out a still lower state. Each run that read the density was on the DFT code, and its time includes a repeat of the run that saved it."]}, "run_times": {"relaxation_and_ground_state": ["The learned potential PET-OMat, first guess at the structure, which DFT may not use (10 atoms): 10 s on 4 vCPUs (AMD EPYC).", "r²SCAN single point, 8 runs: from 31 s (10 atoms, 4×4×4 k-mesh, light settings) to 99 s (10 atoms, 4×4×4 k-mesh, spin-polarised) on 4 vCPUs, summing to 8.5 min.", "r²SCAN single point, 4 runs (spin-polarised): from 21 s (20 atoms, 32 k-points, light settings) to 68 s (10 atoms, 384 k-points) on 16 vCPUs (Intel Xeon), summing to 2.8 min.", "r²SCAN relaxation, 4 runs (spin-polarised): from 60 s (10 atoms, 48 k-points, 5 steps) to 5.4 min (10 atoms, 5×5×5 k-mesh, 13 steps) on 16 vCPUs, summing to 13 min.", "r²SCAN single point with band energies, 4 runs (20 atoms, spin-polarised): from 76 s (24 k-points, bands at 10 k-points) to 4.2 min (192 k-points, bands at 144 k-points) on 16 vCPUs (Intel Xeon), summing to 13 min.", "r²SCAN+SOC single point with band energies, 2 runs (20 atoms, 24 k-points): 3.5 min (bands at 10 k-points) and 35 min (with a search for the band edges over many further k-points) on 16 vCPUs (Intel Xeon).", "r²SCAN+SOC single point with band energies, 2 runs (20 atoms, 24 k-points): 11 min (bands at 10 k-points) and 67 min (with a search for the band edges over many further k-points) on 4 vCPUs (Intel Xeon).", "Together these used 24 vCPU-hours."]}}